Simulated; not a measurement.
{"conductor": "NiAl (CsCl type)", "boundary": "Σ3 (112)[1-10] symmetric tilt boundary", "disorientation_deg": 60.0, "guest": "C as an interstitial", "series": ["The resistance that guests add to the Σ3 (112)[1-10] symmetric tilt boundary of NiAl (CsCl type)", "The resistance that C adds to conductors' grain boundaries"], "method": "Landauer transmission at zero bias between two semi-infinite perfect crystals, from plane-wave PAW DFT in our DFT code, in r²SCAN, PBEsol and LAK (the meta-GGA of Lebeda, Aschebrock and Kümmel), all on one structure. The junction's potential comes from a slab of 87 atoms, with about 15 Å or more of each crystal, k-points that span 38 Å or more, a Gaussian smearing of 0.1 eV and no search for lower electronic states. The program then solved that slab again with Fermi–Dirac occupations at 300 K, on k-points that it chose for an error of 1% in the resistance (416 inequivalent ones in r²SCAN, where the table of runs counts the first run's). Each crystal's potential comes from a bulk run of its own. The plane waves fade out smoothly around 480 eV in r²SCAN, 390 eV in PBEsol and 570 eV in LAK. The conductance per area, G, is averaged over the electrons' energies at 300 K, with the atoms at rest, and is summed over 1,147 inequivalent k-points in r²SCAN, which the program refined. With G₁ and G₂ the perfect crystals' ballistic conductances, the specific resistance is 1/G − (1/G₁ + 1/G₂)/2, a formula that takes the arriving electrons' directions to be randomised. 1 fΩ m² is 10⁻¹⁵ Ω m². Those sizes and methods are of the cell with 4.98 guests per nm². The clean boundary has the same cutoffs, in its own repeat.", "structure_found_by": "The clean boundary is flat, ordered and at 0 K. 1,011 trials on interatomic potentials, ranked by the learned potential PET-MAD, proposed its forms, at the crystal's own composition. r²SCAN relaxed the best in a periodic bicrystal, whose boundaries are about 13 Å apart, and this is the lowest that ended soundly, or the simplest that ties with it. It was then set between two perfect crystals at r²SCAN's lattice, which were held at the offset of that bicrystal's grains, and r²SCAN relaxed the 20 Å between them again, in a slab with about 7 Å or more of each. At 1.24 guests per nm², a learned potential proposed the guest's sites, r²SCAN relaxed 8 of them, and the lowest sound one was taken. Each denser cell starts from that site in a smaller repeat, with no new search, so it needn't be the lowest form at its coverage, and whether it would form wasn't calculated. Every cell was relaxed as a bicrystal with guests at one of its two boundaries, whose grains could part and slide, and then between perfect crystals as the clean one was. The guests are an ordered array, and not a random one. The dilute guest had no moment over 0.1 μB, so no cell has spin.", "tests": "On 15 ordered grain boundaries in 11 conductors, 25 Å of each crystal in the slab changed the resistance by at most 0.5%. Relaxing a region about 10 Å thicker around each of those boundaries changed its resistance by at most 2%. As a second code, SIESTA with TBtrans repeated 200 of our smaller ordered boundaries in PBEsol, on the same structures and by the same formula. Of those, 95 had a guest, and 183 were drawn at random. It gave no result on 2 more. Our DFT code's whole resistance differed from SIESTA's by a median 1.3%, and by at most 20%. In seven null tests, in which the guest was the host's own atom in a shaken supercell, the resistance came within 1.5% of the clean boundary's, and our margin for a real change is twice that. Without the refined run, what the guests add in the main method moved by a median 0.2% of the clean boundary's resistance, and by at most 3%, in 51 cells of 19 cases. A null test at copper's coherent twin was then 3.6% off, so without that run the margin is 7% at a boundary that reflects under a tenth.", "lab_check": "We found no usable measurement of what a known amount of an impurity adds to a boundary's resistance. On elemental metals' clean boundaries this method missed its lab check, as in earlier studies, since real polycrystals resisted up to several times as much.", "the_dilute_site": {"about": "In r²SCAN, PBEsol and RPBE, on r²SCAN's structures, scaled to each method's lattice, at a fixed length and at 0 K. A negative energy favours the boundary over the guest's lowest such site in the bulk. In 20 tests, twice the area moved such an energy by about 0.04 eV on average (3 to 6% of the mean size), and by 0.2 eV at most. The lab check above isn't of these energies.", "sort": "an added atom", "distance_from_the_boundary's_plane_A": 0.0, "segregation_energy_eV": {"r²SCAN": -1.19, "PBEsol": -1.16, "RPBE": -1.0}}, "by_coverage": [{"guests_per_nm2": 1.24, "guests'_spacing_along_their_rows_and_between_those_A": [9.5, 8.5], "results": {"r²SCAN": {"specific_resistance_fOhm_m2": 0.378, "conductance_per_fOhm_m2": 0.7504, "perfect_crystal's_ballistic_conductance_per_fOhm_m2": 1.05, "percent_of_channels_reflected": 28.3, "program's_estimate_of_the_k_sum's_error_in_the_conductance_percent": 0.6}, "PBEsol": {"specific_resistance_fOhm_m2": 0.368, "conductance_per_fOhm_m2": 0.7583, "perfect_crystal's_ballistic_conductance_per_fOhm_m2": 1.05, "percent_of_channels_reflected": 27.9, "program's_estimate_of_the_k_sum's_error_in_the_conductance_percent": 0.8}, "LAK": {"specific_resistance_fOhm_m2": 0.393, "conductance_per_fOhm_m2": 0.741, "perfect_crystal's_ballistic_conductance_per_fOhm_m2": 1.05, "percent_of_channels_reflected": 29.1, "program's_estimate_of_the_k_sum's_error_in_the_conductance_percent": 0.6}}, "clean_boundary's_specific_resistance_fOhm_m2": {"r²SCAN": 0.29, "PBEsol": 0.28, "LAK": 0.305}, "added_resistance_fOhm_m2": {"r²SCAN": 0.088, "PBEsol": 0.087, "LAK": 0.088}, "added_as_percent_of_the_clean": {"r²SCAN": 30, "PBEsol": 31, "LAK": 29}, "agreement": "All 3 methods with a value have it raise the resistance, by 29% to 31%.", "in_r²SCAN": {"guest's_neighbours_within_1.25_times_its_shortest_bonds_A": {"Ni": [1.85, 1.85, 2.09, 2.09], "Al": [1.94, 1.94]}, "widening_over_the_clean_boundary_A": 0.07, "grains'_slide_from_the_start_A": 0.0, "largest_change_in_a_distance_under_3.5_A_from_the_start_A": 0.02, "guest's_Bader_charge_e": -1.91}}, {"guests_per_nm2": 2.49, "guests'_spacing_along_their_rows_and_between_those_A": [6.4, 6.3], "results": {"r²SCAN": {"specific_resistance_fOhm_m2": 0.51, "conductance_per_fOhm_m2": 0.6823, "perfect_crystal's_ballistic_conductance_per_fOhm_m2": 1.05, "percent_of_channels_reflected": 34.8, "program's_estimate_of_the_k_sum's_error_in_the_conductance_percent": 0.6}, "PBEsol": {"specific_resistance_fOhm_m2": 0.502, "conductance_per_fOhm_m2": 0.6878, "perfect_crystal's_ballistic_conductance_per_fOhm_m2": 1.05, "percent_of_channels_reflected": 34.6, "program's_estimate_of_the_k_sum's_error_in_the_conductance_percent": 0.6}, "LAK": {"specific_resistance_fOhm_m2": 0.52, "conductance_per_fOhm_m2": 0.6767, "perfect_crystal's_ballistic_conductance_per_fOhm_m2": 1.04, "percent_of_channels_reflected": 35.2, "program's_estimate_of_the_k_sum's_error_in_the_conductance_percent": 0.7}}, "clean_boundary's_specific_resistance_fOhm_m2": {"r²SCAN": 0.29, "PBEsol": 0.28, "LAK": 0.305}, "added_resistance_fOhm_m2": {"r²SCAN": 0.22, "PBEsol": 0.222, "LAK": 0.215}, "added_as_percent_of_the_clean": {"r²SCAN": 76, "PBEsol": 79, "LAK": 70}, "agreement": "All 3 methods with a value have it raise the resistance, by 70% to 79%.", "in_r²SCAN": {"guest's_neighbours_within_1.25_times_its_shortest_bonds_A": {"Ni": [1.85, 1.85, 2.07, 2.07], "Al": [1.95, 1.95]}, "widening_over_the_clean_boundary_A": 0.14, "grains'_slide_from_the_start_A": 0.0, "largest_change_in_a_distance_under_3.5_A_from_the_start_A": 0.09, "guest's_Bader_charge_e": -1.91}}, {"guests_per_nm2": 4.98, "guests'_spacing_along_their_rows_and_between_those_A": [4.0, 5.0], "results": {"r²SCAN": {"specific_resistance_fOhm_m2": 0.794, "conductance_per_fOhm_m2": 0.5716, "perfect_crystal's_ballistic_conductance_per_fOhm_m2": 1.05, "percent_of_channels_reflected": 45.4, "program's_estimate_of_the_k_sum's_error_in_the_conductance_percent": 0.6}, "PBEsol": {"specific_resistance_fOhm_m2": 0.782, "conductance_per_fOhm_m2": 0.5764, "perfect_crystal's_ballistic_conductance_per_fOhm_m2": 1.05, "percent_of_channels_reflected": 45.1, "program's_estimate_of_the_k_sum's_error_in_the_conductance_percent": 0.6}, "LAK": {"specific_resistance_fOhm_m2": 0.806, "conductance_per_fOhm_m2": 0.5674, "perfect_crystal's_ballistic_conductance_per_fOhm_m2": 1.05, "percent_of_channels_reflected": 45.7, "program's_estimate_of_the_k_sum's_error_in_the_conductance_percent": 0.6}}, "clean_boundary's_specific_resistance_fOhm_m2": {"r²SCAN": 0.29, "PBEsol": 0.28, "LAK": 0.305}, "added_resistance_fOhm_m2": {"r²SCAN": 0.504, "PBEsol": 0.502, "LAK": 0.5}, "added_as_percent_of_the_clean": {"r²SCAN": 174, "PBEsol": 179, "LAK": 164}, "agreement": "All 3 methods with a value have it raise the resistance, by 164% to 179%.", "in_r²SCAN": {"guest's_neighbours_within_1.25_times_its_shortest_bonds_A": {"Ni": [1.88, 1.88, 1.99, 2.16], "Al": [2.0, 2.0]}, "widening_over_the_clean_boundary_A": 0.27, "grains'_slide_from_the_start_A": 0.01, "largest_change_in_a_distance_under_3.5_A_from_the_start_A": 0.3, "guest's_Bader_charge_e": -1.9}}], "the_boundary": {"about": "In r²SCAN, for the clean boundary in the periodic bicrystal. A bond joins unlike atoms within 3.1 Å. An atom is disturbed if its neighbours lie, as a root mean square, over a tenth of the shortest bond from their places in either grain.", "lattice_constants_A": [2.864, 2.864, 2.864], "energy_J_m2": 0.427, "excess_volume_A3_per_A2": 0.12, "repeat's_area_A2": 20.1, "the_boundary's_plane_is": "a mirror", "disturbed_atoms_per_nm2": 29.9, "net_bonds_missing_per_nm2": 10.0, "shortest_distances_A": {"bicrystal": {"Al–Al": 2.61, "Al–Ni": 2.43, "Ni–Ni": 2.52}, "bulk": {"Al–Al": 2.86, "Al–Ni": 2.48, "Ni–Ni": 2.86}}}, "structure_at_4.98_guests_per_nm2": {"guest's_place_among_the_atoms_between_counted_from_0": 18, "repeat_in_the_plane_A": [[4.05, 0.0, 0.0], [0.0, 4.9602, 0.0]], "lower_crystal": {"fills_the_heights_below_A": 2.985, "vectors_A": [[4.05, 0.0, 0.0], [0.0, 4.9602, 0.0], [-2.025, 1.6534, 1.1691]], "atoms_A": [["Ni", 1.02, 3.313, 3.57], ["Al", 1.02, 4.14, 5.908]]}, "atoms_between_A": [["Al", 1.019, 0.833, 3.572], ["Ni", 1.021, 3.312, 3.57], ["Al", 3.045, 2.486, 4.742], ["Ni", 3.042, 0.007, 4.736], ["Al", 1.019, 4.136, 5.906], ["Ni", 1.019, 1.656, 5.916], ["Al", 3.046, 0.832, 7.075], ["Ni", 3.045, 3.31, 7.082], ["Ni", 1.024, 4.96, 8.244], ["Al", 1.013, 2.489, 8.262], ["Ni", 3.026, 1.654, 9.404], ["Al", 3.042, 4.143, 9.407], ["Al", 1.035, 0.832, 10.578], ["Ni", 1.0, 3.345, 10.655], ["Al", 3.006, 2.503, 11.649], ["Ni", 3.166, 4.88, 11.792], ["Al", 1.09, 4.085, 13.113], ["Ni", 0.772, 1.616, 13.113], ["C", 2.712, 1.177, 13.113], ["Ni", 3.166, 4.88, 14.434], ["Al", 3.006, 2.503, 14.576], ["Ni", 1.0, 3.346, 15.571], ["Al", 1.035, 0.832, 15.648], ["Al", 3.042, 4.143, 16.819], ["Ni", 3.027, 1.654, 16.822], ["Al", 1.013, 2.489, 17.964], ["Ni", 1.024, 4.96, 17.982], ["Ni", 3.045, 3.31, 19.143], ["Al", 3.046, 0.832, 19.151], ["Al", 1.019, 4.136, 20.32], ["Ni", 1.019, 1.657, 20.31], ["Al", 3.045, 2.487, 21.484], ["Ni", 3.043, 0.007, 21.489], ["Al", 1.019, 0.833, 22.654], ["Ni", 1.021, 3.312, 22.656]], "upper_crystal": {"fills_the_heights_above_A": 23.241, "vectors_A": [[-4.05, 0.0, 0.0], [0.0, -4.9602, 0.0], [2.025, -1.6534, 1.1691]], "atoms_A": [["Ni", 1.02, 4.967, 17.98], ["Al", 1.02, 4.14, 20.318]]}}, "run_times": ["r²SCAN relaxation between two leads, in our DFT code, 4 runs (58 to 233 atoms): 12 to 23 s each on one H200.", "r²SCAN relaxation of a bicrystal and its third vector, in our DFT code, 4 runs (88 to 177 atoms): 11 to 15 s each on one H200.", "r²SCAN transmission in our DFT code, 4 runs (86 to 345 atoms): 115 to 3,930 s each on one H200.", "PBEsol transmission in our DFT code, 4 runs (86 to 345 atoms): 84 to 2,251 s each on one H200.", "LAK transmission in our DFT code, 4 runs (86 to 345 atoms): 92 to 6,047 s each on one H200.", "r²SCAN relaxation of a bicrystal and its third vector, in our DFT code, 2 runs (44 to 45 atoms): 21 to 54 s each on 16 vCPUs (AMD EPYC)."]}